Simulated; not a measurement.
{"formula": "Rb3MnH5", "space_group": "I4/mcm", "property": "magnetic ground state among collinear orders", "method": {"name": "r²SCAN", "program": "dft", "known_error": "On insulators without a U in our tests, it told rightly whether a magnet has a net moment or is an antiferromagnet in 124 of 135, missed measured ordered moments by 0.4 μB on average, and gave an order to 9 of 22 that really have none. Its competing phases and elements may have used one too. Put on one zero, their energies agreed within 0.13 meV per atom in nine of ten, but about one magnetic run in fifty ended in another state."}, "notes": ["The moments are spins alone, and a site's is that within a sphere whose radius is about 0.4 of its atom's shortest bond."], "caution": "Some of these results are doubtful; see the notes after them.", "structure": {"cell": {"a": 7.91, "c": 12.045}, "sites": [["Rb", "4a", 0, 0, 0.25], ["Rb", "8h", 0.1814, 0.6814, 0], ["Mn", "4b", 0, 0.5, 0.25], ["H", "4c", 0, 0, 0], ["H", "16l", 0.125, 0.625, 0.3393]], "relaxed_in": "r²SCAN", "starting_structure": "a calculated one from the Materials Project"}, "values": {"magnetic_order": "antiferromagnetic", "kind_of_order_is_decided_in_this_method": true, "net_moment_μB_per_formula_unit": 0.0, "site_moments_μB": {"Mn": [3.42, -3.42]}, "list_of_orders": [{"order": "the ground state's order (spins opposed in all of the Mn–Mn pairs at 5.59 Å and all at 6.02 Å)", "energy_meV_per_magnetic_atom": -13.3}, {"order": "spins opposed in all of the Mn–Mn pairs at 5.59 Å and none at 6.02 Å", "energy_meV_per_magnetic_atom": -13.1}, {"order": "spins opposed in half of the Mn–Mn pairs at 5.59 Å and all at 6.02 Å", "energy_meV_per_magnetic_atom": -8.8}, {"order": "spins opposed in half of the Mn–Mn pairs at 5.59 Å and none at 6.02 Å", "energy_meV_per_magnetic_atom": -7.9}, {"order": "parallel spins", "energy_meV_per_magnetic_atom": 0}]}, "ground_state": {"method": "r²SCAN", "program": "dft", "energy_above_hull_meV_per_atom": 0}, "notes_on_the_results": {"notes": ["By their coarse meshes of k-points, the list's energies can be several meV off.", "Spins are opposed in all of the Mn–Mn pairs at 5.59 Å and in all at 6.02 Å. The spins form alternating (101) layers, 3.3 Å apart.", "This is the lowest state found from seven collinear starts. The list's distances and energies, per Mn, are from rougher runs with fewer k-points, on the structure relaxed from parallel spins. With the full k-points, and relaxed only where that promised a gain, this state lies 13.1 meV per Mn below parallel spins. Relaxing this order promised next to no gain, so its structure is the one to which the parallel start relaxed. The list leaves out further states, from −7.8 up.", "Without a U, the gap in r²SCAN of a compound with moments on an open d shell can be several times too narrow."]}}